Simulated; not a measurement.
{"series": "The slip by 1/6[1 1 -2] on (1 1 1) in fcc Co, by biaxial strain", "what_changes": "the biaxial strain", "about": "These values are gathered from the members' own records, and the series may have further members that aren't given here. A pair of members is compared in the methods that have both. The methods disagree on it if two put it in opposite orders, each by more than any stated margin, and it's otherwise too close to tell if one is within that margin. Signs are counted likewise. A percentage is null where the mean size is within the margin. Agreement between methods doesn't show that they're right.", "quantities": [{"quantity": "the highest energy on the straight path, in mJ/m²", "methods_and_checks": [{"for": ["−2% of biaxial strain", "+2% of biaxial strain"], "about": "The strain lies in the fault's plane, and the crystal is free along the normal. The energy of slip hasn't been checked against measurements. The effect of strain or of carriers hasn't been checked against measurements."}, {"for": ["none"], "about": "The energy of slip hasn't been checked against measurements."}], "members": [{"member": "−2% of biaxial strain"}, {"member": "none"}, {"member": "+2% of biaxial strain"}]}]}